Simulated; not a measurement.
{"formula": "SrPd2Zn4", "space_group": "P4_2/mnm", "property": "Bader charges", "method": {"name": "r²SCAN, with Bader's analysis of the density", "program": "our DFT code", "known_error": "In our tests on over 100 crystals, our DFT code's and VASP's mean charges of an element differed by 0.01 e in the median, and by about 0.3 e at most, in perchlorates, where our DFT code's match a calculation with all the electrons."}, "notes": ["A Bader charge is not an oxidation state: in a salt it's usually smaller, and in an alloy it also counts how the atoms share the space.", "Our own script averages the atoms' charges, and gives any maximum of the density on a bond between two like atoms of a non-metal or metalloid to those atoms.", "Electrons between the atoms, as in an electride, count as an atom's unless the density has a maximum there."], "values": {"mean_charges_e": {"Sr": 1.38, "Pd": -0.92, "Zn": 0.11}, "mean_basin_volumes_Å3": {"Sr": 18.0, "Pd": 22.3, "Zn": 15.2}}, "structure": {"cell": {"a": 7.713, "c": 4.142}, "sites": [["Sr", "2a", 0, 0, 0], ["Pd", "4f", 0.2751, 0.2751, 0], ["Zn", "8i", 0.1454, 0.591, 0]], "relaxed_in": "r²SCAN", "starting_structure": "a calculated one from the Alexandria database"}, "ground_state": {"method": "r²SCAN", "program": "our DFT code", "energy_above_hull_meV_per_atom": 6, "magnetic_order": "none"}, "run_times": {"this_property": ["Our DFT code, r²SCAN single point with Bader charges (14 atoms, 350 k-points): 41 s on 4 vCPUs (AMD EPYC)."]}}